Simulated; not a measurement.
{"formula": "C10H12MnO4P", "space_group": "P-1", "property": "band gap", "method": {"name": "HSE06, without phonons or spin–orbit coupling, but for the values that name the coupling", "program": "dft", "known_error": "In our tests on crystals of molecules or rare-gas atoms, HSE06's gap was 2 to 4.6 eV narrower than our G₀W₀'s and 3.8 narrower than one measured band gap, though 0.3 above one edge of absorption."}, "notes": ["Coordinates of k are in the reciprocal axes of the conventional cell."], "values": {"band_gap_eV": 4.41, "gap_type": "indirect, but nearly direct", "valence_top_at": "zone-boundary point k = (−0.5, 0.5, 0.5)", "conduction_bottom_at": "zone-boundary point k = (0.5, −0.5, 0)", "least_direct_gap_eV": 4.43, "least_direct_gap_at": "zone-boundary point k = (0.5, −0.5, 0)", "band_gap_with_spin_orbit_eV": 4.41}, "structure": {"cell": {"a": 8.307, "b": 8.361, "c": 9.504, "alpha": 103.31, "beta": 114.25, "gamma": 102.96}, "sites": [["Mn", "2i", 0.084, 0.404, 0.1624], ["H", "2i", 0.1157, 0.7978, 0.2253], ["H", "2i", 0.1003, 0.8265, 0.5768], ["H", "2i", 0.1599, 0.0903, 0.4961], ["H", "2i", 0.2236, 0.1519, 0.707], ["H", "2i", 0.266, 0.8375, 0.5064], ["H", "2i", 0.3065, 0.9943, 0.0749], ["H", "2i", 0.3633, 0.9634, 0.8691], ["H", "2i", 0.3816, 0.0518, 0.2871], ["H", "2i", 0.3804, 0.7699, 0.7643], ["H", "2i", 0.414, 0.7375, 0.0756], ["H", "2i", 0.4685, 0.337, 0.6724], ["H", "2i", 0.491, 0.1509, 0.5621], ["C", "2i", 0.0195, 0.1857, 0.166], ["C", "2i", 0.0839, 0.529, 0.7844], ["C", "2i", 0.2494, 0.3651, 0.0904], ["C", "2i", 0.2557, 0.4945, 0.3794], ["C", "2i", 0.2433, 0.9029, 0.607], ["C", "2i", 0.2603, 0.0906, 0.6151], ["C", "2i", 0.3906, 0.8002, 0.1769], ["C", "2i", 0.39, 0.9035, 0.7694], ["C", "2i", 0.4107, 0.9905, 0.1893], ["C", "2i", 0.4607, 0.2024, 0.6619], ["P", "2i", 0.1439, 0.673, 0.1177], ["O", "2i", 0.0126, 0.9527, 0.827], ["O", "2i", 0.1833, 0.4776, 0.7478], ["O", "2i", 0.3526, 0.3416, 0.044], ["O", "2i", 0.356, 0.549, 0.5199]], "relaxed_in": "r²SCAN+rVV10", "starting_structure": "a measured one from the Crystallography Open Database"}, "ground_state": {"method": "r²SCAN+rVV10", "program": "dft", "energy_above_hull_meV_per_atom": 284, "band_gap_eV": 3.35, "magnetic_order": "none"}, "notes_on_the_results": {"notes": ["Spin–orbit coupling doesn't change the gap in r²SCAN on this structure, and so is taken not to change HSE06's.", "The remaining notes are on the crystal's structure and ground state.", "Its volume ends 9% smaller than in the measured structure from which it began. The calculation leaves out thermal and zero-point expansion."]}, "run_times": {"this_property": ["HSE06 single point with band energies (56 atoms, 12 k-points, bands at 4 k-points): 28 s on 16 vCPUs (AMD EPYC).", "r²SCAN single point, 2 runs (56 atoms): 12 s (18 k-points) and 46 s (80 k-points) on 16 vCPUs (Intel Xeon).", "r²SCAN single point with band energies, 2 runs (56 atoms, 18 k-points): 16 s (bands at 52 k-points) and 61 s (bands at 97 k-points) on 16 vCPUs.", "r²SCAN+SOC single point with band energies (56 atoms, 18 k-points, with a search for the band edges over many further k-points): 34 s on 16 vCPUs (Intel Xeon).", "Together these used 53 vCPU-minutes.", "Of these, the runs added for a study of the band edges with spin–orbit coupling (methods run: r²SCAN, r²SCAN+SOC) used 45 vCPU-minutes.", "A calculation may also rest on runs that weren't added for it."]}}